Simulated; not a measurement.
{"formula": "Fe2CoAl2B2", "space_group": "Cmmm", "property": "orbital make-up of the electronic states", "method": {"name": "r²SCAN, with Löwdin's projections of the states", "program": "our DFT code", "known_error": "In our tests on 61 crystals, our DFT code and VASP agreed within 0.05 eV on a centre and 1 point on a share nine times in ten, but another choice of orbitals often changes a share by 10 to 60% of itself, and typically moves a centre by 0.1 eV, or by 0.3 for an early metal's d and 0.7 for a metal's p."}, "notes": ["Our DFT code projects the states on free atoms' orbitals, made orthogonal by Löwdin's method, and our own script averages over energy, so counts and shares are approximate.", "A shell's centre is the mean energy of the middle 80% of its filled states, over all its element's atoms, and its marks are the means around their 10% and 90% points. Its count includes its share of the bonds, so a formally empty shell has one too.", "Energies are from the Fermi level, and states are counted down to −12 eV, or −17 for Al 3p and B 2p. A shell may have gaps between its marks, so its centre is a mean and needn't be a level. Weight in a distant band can pull a mark far out, and the centre too.", "Densities of states are of both spins, and are converged to about 5%, except beside narrow peaks and in dips. Those at the Fermi level are averaged over about 0.1 eV, so beside a steep edge they take in its tail.", "The rest of the states lies in shells that aren't named, such as most elements' outer s, or in no orbital, as between the atoms. Most metals' empty p shells aren't projected on, so their neighbours' counts and shares take in part of that weight.", "The remaining notes are on the crystal's structure and ground state.", "r²SCAN puts the magnetic metals Cr, Fe and Co too low in energy beside many of their compounds, so one that has been made can seem unstable, most of all where that element is among its competing phases.", "r²SCAN can give a metal moments that are too large, or that the real one lacks, and can choose the wrong order."], "caution": "The crystal's structure or ground state is in some doubt; see the notes after the results.", "structure": {"cell": {"a": 2.911, "b": 16.719, "c": 2.829}, "sites": [["Fe", "4i", 0, 0.183, 0], ["Co", "2a", 0, 0, 0], ["Al", "4j", 0, 0.4173, 0.5], ["B", "4j", 0, 0.2795, 0.5]], "relaxed_in": "r²SCAN", "starting_structure": "a calculated one, made by putting other elements into a structure from the Materials Project or the Crystallography Open Database and relaxing it with the learned potential PET-OMat"}, "values": {"filled_shells": {"Fe 3d": {"electrons_per_atom": 6.8, "centre_eV": -3.05, "lower_mark_eV": -6.0, "upper_mark_eV": -1.1}, "Co 3d": {"electrons_per_atom": 8.1, "centre_eV": -2.28, "lower_mark_eV": -4.1, "upper_mark_eV": -1.2}, "Al 3p": {"electrons_per_atom": 2.3, "centre_eV": -4.73, "lower_mark_eV": -8.9, "upper_mark_eV": -1.6}, "B 2p": {"electrons_per_atom": 2.7, "centre_eV": -6.14, "lower_mark_eV": -10.7, "upper_mark_eV": -2.3}}, "states_at_the_fermi_level_per_eV_per_atom": 0.27, "mean_states_per_eV_per_atom_in_ranges_from_the_fermi_level": {"−1.5 to 0 eV": 0.49, "−0.3 to 0 eV": 0.22, "0 to 0.3 eV": 0.35, "0 to 1.5 eV": 0.45}, "shares_at_the_fermi_level_percent": {"Fe 3d": 53, "Co 3d": 13, "B 2p": 13, "Al 3p": 11, "the rest": 10}, "states_at_the_fermi_level_per_eV_per_atom_of_its_element": {"Fe 3d": 0.5, "Co 3d": 0.25, "Al 3p": 0.1, "B 2p": 0.12}}, "ground_state": {"method": "r²SCAN", "program": "our DFT code", "energy_above_hull_meV_per_atom": 6, "magnetic_order": "antiferromagnetic", "kind_of_order_is_decided_in_this_method": false}, "notes_on_the_results": {"notes": ["Within 1.5 eV of the Fermi level the density of states, per eV and atom and averaged over about 0.1 eV, is highest (1.24) at the lower end of that range. Within 1.5 eV of the Fermi level it is lowest (0.20) at −0.25 eV.", "The remaining notes are on the crystal's structure and ground state.", "The magnetic order is undecided, since the lowest states are too close to rank with confidence."]}, "run_times": {"this_property": ["Our DFT code, r²SCAN single point with density of states (14 atoms, 1,008 k-points, 6,348-point k-mesh for the density of states, spin-polarised): 2.5 min on 16 vCPUs (AMD EPYC)."]}}